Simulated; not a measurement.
{"material": "amorphous Si₉₅Zr₅ oxynitride with 80% N", "family": "silicate glasses and oxynitrides", "design": {"base": "Si", "second": "Zr", "second_percent": 5, "third": null, "third_percent": 0, "fourth": null, "fourth_percent": 0, "nitrogen": 80}, "nominal_atomic_percent": {"N": 47.06, "O": 11.76, "Si": 39.12, "Zr": 2.06}, "method": "One cell of this glass, which learned potentials quenched from the melt and DFT then relaxed. One cell's values scatter about the glass's. Springs kept the hot anions from pairing. So fast a quench leaves more disorder than a real glass has, and the composition may really crystallise or unmix. VASP then calculated the cells in r²SCAN+rVV10 at one k-point, without spin. A cell counts as relaxed if no force is over 0.15 eV/Å. A learned potential proposes how the ions follow a strain or a field, and directions in which it slides are pinned. That can leave one cell's modulus a fifth too high. The moduli are Voigt's averages, an upper bound. Neighbours are counted within 1.32 times the cation's usual distance to its three nearest anions, and their means are over the cations. The mean bond length averages each kind of bond's median. The formation energy is from the elements' crystals and molecules, whose runs had their own cutoff and k-meshes, with no correction. The electrons' responses are plain r²SCAN's. The spectrum is of independent electrons on a finer mesh, with the empty bands raised by HSE06's shift. Tauc's line is fitted where α is 30,000 to 200,000 per cm, and no gap is given where it ends well below the cells' lowest transitions. The index is at 633 nm, from ε∞ in a finite field, with that spectrum's dispersion.", "check_against_measurements": {"summary": "Against measurements on dense films and bulk glasses of oxides and oxynitrides, this method's mean error, and its root-mean-square error in a change, were: density 1% low and 5% (45 cases); Young's modulus 18% low and 21% (29 cases); index 1% high and 3% (34 cases); dielectric constant κ 3% low and 37% (76 cases); Tauc gap 13% low and 23% (31 cases, and 1 with no value). Over amorphous materials of all sorts, they were 1% high and 2% for 50 bond lengths, and 1% high and 13% for 53 coordination numbers. No formation energy or thermal conductivity was compared.", "properties": {"density": {"bar": "met", "least_change_taken_as_resolved": "12%"}, "Young's modulus": {"bar": "missed, with an error in a change of 21% (23% among films), against a bar of 11% and 64% for predicting no change", "least_change_taken_as_resolved": "26%"}, "refractive index": {"bar": "missed, with an error in a change of 4.1% among films, against a bar of 3.5% and 19% for predicting no change", "least_change_taken_as_resolved": "7%"}, "dielectric constant κ": {"bar": "missed, with an error in a change of 37% (45% among films), against a bar of 15% and 90% for predicting no change", "least_change_taken_as_resolved": "45%"}, "Tauc gap": {"bar": "missed, with an error in a change of 23%, against a bar of 9% and 39% for predicting no change", "least_change_taken_as_resolved": "26%"}, "mean bond length": {"bar": "missed, with an error in a change of 2.7% among films, against a bar of 2% and 22% for predicting no change", "least_change_taken_as_resolved": "4%"}, "mean coordination number": {"bar": "missed, with an error in a change of 13% (15% among films), against a bar of 10% and 69% for predicting no change", "least_change_taken_as_resolved": "17%"}}}, "atoms_in_the_cell": {"N": 48, "O": 12, "Si": 40, "Zr": 2}, "density_g_per_cm3": 3.035, "youngs_modulus_gpa": 199.149, "mean_coordination": 4.119, "mean_bond_length_angstrom": 1.76, "formation_energy_ev_per_atom": -1.349, "static_dielectric_constant": 8.689, "refractive_index": 1.984, "tauc_gap_ev": 3.339, "bulk_modulus_gpa": 132.01, "shear_modulus_gpa": 79.751, "electronic_dielectric_constant": 3.81, "hse06_gap_between_levels_at_gamma_ev": 3.336, "failures": [], "structure_from_the_learned_potential": {"cubic_cell_side_angstrom": 10.601, "positions_angstrom": {"N": [[3.464, 9.793, 5.23], [9.669, 4.318, 2.824], [8.867, 9.61, 2.773], [8.068, 7.427, 6.688], [5.399, 9.241, 3.574], [0.883, 5.014, 9.17], [5.814, 9.115, 6.604], [3.117, 5.737, 8.029], [3.078, 3.287, 9.398], [9.429, 4.429, 0.329], [10.386, 2.896, 5.286], [7.077, 7.347, 4.473], [9.404, 3.344, 8.056], [5.68, 1.364, 2.286], [9.358, 1.654, 2.244], [6.86, 5.72, 10.312], [0.667, 10.478, 4.359], [2.503, 1.759, 5.469], [3.191, 7.922, 2.887], [0.629, 8.52, 2.138], [7.154, 3.109, 1.423], [1.514, 7.684, 9.124], [3.455, 6.914, 5.704], [7.345, 8.825, 9.012], [2.873, 8.017, 0.447], [5.586, 7.329, 1.59], [8.669, 10.014, 5.688], [7.568, 0.417, 0.437], [8.013, 2.16, 5.867], [3.902, 5.717, 10.562], [5.638, 5.747, 6.374], [0.166, 0.968, 7.111], [0.379, 6.502, 6.86], [2.672, 2.825, 1.083], [1.272, 5.797, 1.717], [9.654, 7.684, 4.545], [9.613, 9.597, 0.248], [9.305, 6.657, 9.13], [8.568, 5.082, 5.754], [4.605, 7.625, 8.591], [3.084, 0.654, 3.002], [8.784, 0.539, 8.545], [0.713, 5.424, 4.705], [4.108, 3.071, 3.511], [1.494, 7.995, 4.835], [9.149, 6.809, 1.312], [0.37, 2.282, 9.78], [2.548, 0.438, 10.13]], "O": [[4.98, 4.218, 1.377], [1.613, 3.393, 7.216], [4.564, 9.916, 1.126], [3.374, 4.458, 5.467], [4.96, 10.119, 9.061], [6.575, 3.275, 4.032], [5.111, 2.729, 6.134], [1.41, 2.97, 3.319], [5.871, 0.734, 4.91], [9.852, 8.918, 7.903], [5.062, 6.048, 3.689], [5.195, 1.614, 10.385]], "Si": [[8.559, 7.88, 8.212], [9.487, 10.337, 7.145], [9.547, 8.432, 1.672], [3.102, 8.27, 4.581], [3.6, 4.06, 0.298], [6.492, 1.646, 0.825], [1.871, 7.31, 1.893], [5.231, 9.873, 5.296], [1.072, 2.206, 6.274], [4.388, 6.562, 7.301], [9.963, 1.75, 8.457], [8.443, 5.984, 10.513], [8.814, 3.238, 1.759], [0.312, 3.955, 3.977], [1.641, 6.525, 5.681], [5.518, 5.834, 0.611], [8.221, 10.106, 9.765], [3.172, 6.95, 9.497], [4.714, 0.073, 2.699], [8.265, 8.408, 5.239], [8.974, 3.471, 6.323], [9.919, 6.209, 5.501], [4.169, 8.278, 1.52], [10.276, 3.895, 9.494], [10.26, 5.478, 1.666], [6.447, 2.222, 5.316], [8.875, 0.194, 1.55], [7.207, 6.213, 5.857], [5.684, 3.078, 2.664], [2.784, 2.38, 2.693], [0.297, 8.792, 3.969], [2.262, 4.345, 8.355], [2.343, 0.304, 4.536], [4.254, 0.281, 10.243], [5.888, 7.517, 3.307], [5.712, 8.931, 8.239], [0.362, 6.534, 8.558], [3.786, 2.896, 5.186], [2.061, 2.11, 10.217], [4.463, 5.604, 5.098]], "Zr": [[1.231, 9.29, 10.339], [9.399, 0.934, 4.38]]}}, "structure_relaxed_by_dft": {"cubic_cell_side_angstrom": 10.589, "positions_angstrom": {"N": [[3.464, 9.779, 5.23], [9.66, 4.313, 2.83], [8.849, 9.605, 2.766], [8.079, 7.397, 6.672], [5.404, 9.23, 3.58], [0.878, 5.001, 9.152], [5.821, 9.086, 6.584], [3.104, 5.737, 8.021], [3.071, 3.288, 9.389], [9.416, 4.434, 0.338], [10.369, 2.869, 5.283], [7.075, 7.327, 4.464], [9.384, 3.333, 8.052], [5.69, 1.359, 2.296], [9.345, 1.653, 2.236], [6.842, 5.702, 10.285], [0.664, 10.461, 4.352], [2.498, 1.746, 5.46], [3.204, 7.93, 2.871], [0.626, 8.52, 2.125], [7.145, 3.116, 1.436], [1.509, 7.664, 9.143], [3.455, 6.896, 5.694], [7.325, 8.807, 8.991], [2.889, 8.015, 0.44], [5.6, 7.33, 1.583], [8.667, 10.0, 5.669], [7.549, 0.427, 0.425], [7.994, 2.147, 5.873], [3.893, 5.712, 10.549], [5.633, 5.73, 6.364], [0.179, 0.958, 7.127], [0.388, 6.516, 6.855], [2.673, 2.822, 1.086], [1.273, 5.806, 1.701], [9.655, 7.679, 4.542], [9.586, 9.588, 0.242], [9.293, 6.644, 9.123], [8.564, 5.059, 5.746], [4.592, 7.624, 8.571], [3.077, 0.647, 2.986], [8.758, 0.538, 8.527], [0.712, 5.397, 4.723], [4.106, 3.054, 3.512], [1.512, 7.969, 4.794], [9.125, 6.806, 1.315], [0.363, 2.28, 9.782], [2.544, 0.434, 10.124]], "O": [[4.972, 4.229, 1.395], [1.613, 3.381, 7.201], [4.58, 9.917, 1.117], [3.366, 4.45, 5.449], [4.963, 10.127, 9.037], [6.56, 3.304, 4.05], [5.097, 2.738, 6.145], [1.405, 2.961, 3.32], [5.844, 0.747, 4.907], [9.835, 8.905, 7.895], [5.06, 6.035, 3.675], [5.179, 1.631, 10.385]], "Si": [[8.543, 7.861, 8.202], [9.474, 10.328, 7.138], [9.53, 8.429, 1.667], [3.117, 8.26, 4.564], [3.594, 4.058, 0.3], [6.479, 1.658, 0.827], [1.883, 7.316, 1.882], [5.227, 9.862, 5.291], [1.071, 2.188, 6.269], [4.382, 6.548, 7.293], [9.946, 1.742, 8.461], [8.425, 5.978, 10.501], [8.803, 3.244, 1.764], [0.308, 3.943, 3.983], [1.643, 6.516, 5.67], [5.504, 5.826, 0.614], [8.191, 10.095, 9.745], [3.161, 6.95, 9.488], [4.714, 0.078, 2.703], [8.256, 8.393, 5.226], [8.964, 3.452, 6.32], [9.899, 6.202, 5.507], [4.181, 8.28, 1.504], [10.257, 3.895, 9.485], [10.247, 5.483, 1.676], [6.431, 2.23, 5.326], [8.854, 0.198, 1.533], [7.202, 6.188, 5.848], [5.679, 3.077, 2.671], [2.78, 2.375, 2.693], [0.305, 8.774, 3.956], [2.257, 4.337, 8.34], [2.341, 0.293, 4.524], [4.252, 0.295, 10.219], [5.891, 7.512, 3.298], [5.697, 8.923, 8.224], [0.363, 6.526, 8.55], [3.775, 2.886, 5.186], [2.061, 2.11, 10.21], [4.466, 5.587, 5.084]], "Zr": [[1.214, 9.29, 10.315], [9.373, 0.912, 4.361]]}}, "run_times": ["melt and quench on the learned potential PET-MAD-S 1.6 (with VASP's single points, to correct its pressure), 6 runs (102 atoms): 6,401 to 6,645 s each on 4 vCPUs (AMD EPYC).", "r²SCAN+rVV10 relaxation in VASP, 6 runs (102 atoms): 211 to 391 s each on 16 vCPUs (AMD EPYC, Intel Xeon).", "r²SCAN response to a field in VASP, 4 runs (102 atoms): 1,022 to 1,393 s each on 16 vCPUs (AMD EPYC).", "r²SCAN+rVV10 force constants in VASP, 4 runs (102 atoms): 564 to 772 s each on 16 vCPUs (AMD EPYC).", "r²SCAN+rVV10 elastic constants in VASP, 6 runs (102 atoms): 580 to 1,043 s each on 16 vCPUs (AMD EPYC).", "HSE06 levels in VASP, 4 runs (102 atoms): 99 to 181 s each on 16 vCPUs (AMD EPYC).", "r²SCAN optical spectrum in VASP, 4 runs (102 atoms): 572 to 1,270 s each on 16 vCPUs (AMD EPYC)."]}